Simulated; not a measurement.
{"title": "A matched pair for the selective deposition of TiN: TiI₄, with BuSH as the inhibitor, on TiN(100) and on Si₃N₄", "precursor": "TiI₄ [titanium tetraiodide]", "inhibitor": "BuSH [butanethiol]", "series": ["Selective deposition: each precursor, after BuSH [butanethiol], on two surfaces. The first is bare TiN(100), and the second is amorphous Si₃N₄ with 4.3 NH₂ and 4.3 NH per nm²"], "method": "Plane-wave PAW DFT, on periodic slabs. Learned potentials quenched any glass and proposed the poses and paths, and r²SCAN+rVV10 refined the lowest, so it gives the structures, bond lengths and charges. The other functionals' energies are single points on those structures, with hybrids only where the slab has a gap. A lower pose or path may exist, and only a few sorts of first reaction were searched. On a layer those were up to three sorts at what is left of the surface, and one attack on the inhibitor.", "known_errors": "Such calculations failed our test of whether they predict a measured selectivity. A kinetic rule, which we fixed beforehand, turned their energies into a call of growth on one surface, on the other, or with no selectivity. It was right for 22 of 50 published cases (44%), where always saying “no selectivity” is right for 25. Of the 25 selective cases it got 6 and had 3 backwards, and it called 9 of the other 25 selective. Where all the functionals agreed it was right for 19 of 38. On 24 further cases it got 11, as does that same guess. This tests the slabs, the energies and that rule together, and says nothing of any one energy's accuracy. The simpler comparisons of rates that are given here weren't tested themselves, and neither they nor the methods' agreement should be read as a forecast of whether or where a film grows. Each surface is one small, ideal patch, which is taken to stay as it is. A rate is that of the most reactive site that was found, however scarce, so a face with few such sites can seem as reactive as one with many. Steps, grain boundaries, dirt, later reactions, the precursor's decomposition in the gas and the growth of nuclei are left out, so a ratio of first steps' rates isn't a film's selectivity. This method's transition states missed our check against measurements: r²SCAN+rVV10 put 18 of 19, mostly of small molecules on silicon and metals, lower against the gas than experiments do, and was off by 0.38 eV on average (76% of their mean size, or 3.7 decades in a rate at 250 °C), and rev-vdW-DF2 by 0.30 eV (59%). A second check judged r²SCAN+rVV10's mean errors by pass marks that we fixed beforehand. Its measurements are mostly of small molecules, and its desorptions mostly of weakly bound ones, near 200 K. The 55 free-energy barriers to desorption from metals were 22% off, mostly too high, which passes, but is no better than guessing one value for all (rev-vdW-DF2 was 30% off, mostly too low, and misses). Without Au and Ag r²SCAN+rVV10's error is 32%, which would miss. The 31 on bare oxides and graphite were 18% off, which passes (rev-vdW-DF2 was 29% off, and misses). The 20 prefactors of desorption were 1.5 decades off, mostly too high, which only just passes, but is no better than guessing one value for all. The 16 free-energy barriers to a first reaction on metals were 26% off, mostly too low, which misses (rev-vdW-DF2 was 26% off, mostly too low, and misses). The 14 free-energy barriers to a layer's decomposition on metals were 51% off, mostly too high, which misses, and is no better than guessing one value for all (rev-vdW-DF2 was 50% off, and misses). The worst was four times too high, in a perfect layer that left its fragments no free site, and 3 more layers gave no value. The 10 chances that a precursor reacts at a collision were 4.2 decades off, too high in 8, which misses, and is no better than guessing one value for all (rev-vdW-DF2 was 4.0 decades off, too high in 8, and misses). About half of those references are our estimates from the dose that saturates a face, whereas the calculation is for its best site. The 12 chances that H₂ or CH₄ reacts at a collision with a metal were 1.6 decades off, too high in 12, which passes (rev-vdW-DF2 was 1.0 decades off, too high in 10, and passes). The 43 full layers' densities were 27% off, which misses. On metals the outcome was right for 42 of 43 molecules that react on heating, and 18 of 27 that leave whole, which misses. Another 5 of its slowest cases hadn't ended. No rate was checked for a precursor of Mo, Ru or Hf, on a native oxide, or for any precursor on a layer. The Si₃N₄ slab isn't in its lowest form. The values here count from the slab as it was prepared, unless they say otherwise.", "definitions": "Energies are electronic ones, in eV, with no zero-point term. A binding energy, a top and a reaction energy count from the surface and the molecule apart, and are negative where they lie lower. A reaction's top is its highest saddle, or what stands in for one, and its products may lie higher still. Its barrier is that top above the whole molecule's bound state, as it's given. No barrier was searched between that state and the gas or a path's start, so the desorption barrier is taken as the binding's size. A reaction's values are those of the site where its path was followed, and its product may lie lower at another. A table of the fastest reaction's rates takes each method's own fastest at each temperature. But on a layer each reaction's way in from the gas was followed too, and gives the top where it's the harder step. A layer's loss counts from the intact layer, with any co-reactant apart. It's that of one of the better-held molecules, so a weaker one may go sooner, and the last ones later. A method that has no value for it is given r²SCAN+rVV10's in the fates. Those and the uptakes are a freshly dosed layer's, before any co-reactant. A star marks what is bound to the surface, and ·H a molecule or ligand that has taken up a hydrogen.", "rates": {"about": "Rates are by transition-state theory, from each named method's energies on r²SCAN+rVV10's structures, with a value for each temperature. The spread is the range of the methods' logarithms. rev-vdW-DF2 and optB88-vdW are close kin, so their agreement shows little. Gases are ideal, with their translation, rigid rotation, symmetry number and spin. Calculated vibrations are r²SCAN+rVV10's harmonic ones, of the whole molecule and of the surface's light atoms that it engages. A small imaginary one counts as real, and any under 50 cm⁻¹ is raised to that. Vibrations from the clean face are r²SCAN+rVV10's harmonic ones for the same sort of state without the inhibitor, so they leave out any entropy that crowding takes. Estimated vibrations come from a rule of ours, which turns a gas's rigid motions into soft vibrations and is fitted to calculated ones, so their prefactors are only typical ones. On 919 calculated states, most of them outside that fit, it misses the free energy's thermal part by 12% on average (about 13-fold in a rate at 280 °C), and by far more with bulky ligands, so it's shifted to match a like calculated state where there is one. Every site is taken to cover 0.2 nm², to match the calculated one, to ignore its neighbours and to trap each molecule that strikes it while it's empty. Desorption follows from that by detailed balance. “At once” marks a constant over kT/h, about 10¹³ s⁻¹, where this theory fails and no spread is given. A reaction's rate is how fast an unreacted site is converted for good, if that were its only reaction. A product can fall back until its by-product leaves, or until a further step uses it up, which is assumed to take a second. Only the time that a site spends unreacted is counted, so a rate can exceed that step's. A layer's group that leaves as a molecule counts as lost only once it's in the gas. An H atom that splits off an arriving molecule on a metal is assumed not to return. The rate includes the wait for a molecule, so it can't exceed the collisions, and methods that all reach that limit may still differ on the barrier. Tunnelling, other conformers and a weakly bound molecule's free gliding are left out, so the spread isn't the whole error. These are single steps on an ideal face, and not rates of growth.", "celsius": [250, 400, 550], "pressures_Pa": {"precursor": 10, "inhibitor": 100}}, "surfaces": {"TiN(100)": {"is": "bare TiN(100)", "work_function_eV": {"r²SCAN+rVV10": 2.79}}, "Si₃N₄": {"is": "amorphous Si₃N₄ with 4.3 NH₂ and 4.3 NH per nm²", "note": "This is one patch of 1.2 nm² of one glass, whose sites differ from each other and from other patches'. Its top has tetrahedra that share an edge, which may be unusually reactive.", "slab's_band_edges_from_the_vacuum_eV": {"r²SCAN+rVV10": {"highest_filled": -4.53, "lowest_empty": -0.76}, "HSE06-D3(BJ)": {"highest_filled": -5.15, "lowest_empty": -0.75}}}}, "precursor_on_the_clean_surfaces": {"TiN(100)": {"cell": "1.16 nm², 104 atoms before the gas, 3×3 k-points and 510 eV", "whole_molecule": {"held_by": "1 bond between its Ti and the face's N and 4 bonds between its I and the face's Ti", "shortest_distances_Å": {"its Ti to the face's N": 1.98, "its I to the face's Ti": 2.88}, "its_most_stretched_bond": "Ti–I, by 10%", "bader_charge_of_the_bound_molecule_e": -0.89, "binding_energy_eV": {"r²SCAN+rVV10": -4.49, "rev-vdW-DF2": -3.84, "optB88-vdW": -4.01, "spread": "0.65 eV (14%)"}, "vibrations": "calculated", "desorption": {"log10_prefactor_per_second_at_400_C": 18.1, "log10_rate_constant_per_second": {"r²SCAN+rVV10": [-23.8, -14.4, -8.5], "rev-vdW-DF2": [-17.6, -9.6, -4.5], "optB88-vdW": [-19.1, -10.8, -5.6], "spread": [6.2, 4.0]}}}, "fastest_reaction_by_r²SCAN+rVV10_at_400_C": {"equation": "TiI₄ → TiI₃* + I*", "doubts": ["Some of these results are doubtful; see the notes after them."], "sort": "scission of its Ti–I bond", "lengths_at_its_top_Å": {"Ti–I, parting": 4.3}, "bader_charge_of_the_gas's_atoms_at_its_end_e": -0.94, "reaction_energy_eV": {"r²SCAN+rVV10": -3.81, "rev-vdW-DF2": -3.14, "optB88-vdW": -3.34, "spread": "0.67 eV (18%)"}, "vibrations": "calculated", "log10_prefactor_per_second_at_400_C": 13.1, "notes_on_the_results": {"doubts": ["By r²SCAN+rVV10 at 400 °C its product mostly falls back, so its rate rests on the assumed further step, and would be higher if that is quicker."]}}}, "Si₃N₄": {"cell": "1.16 nm², 105 atoms before the gas, 1×1 k-points and 510 eV", "doubts": ["Some of these results are doubtful; see the notes after them."], "whole_molecule": {"held_by": "1 bond between its Ti and the face's N and 3 hydrogen bonds between its I and the face's H", "shortest_distances_Å": {"its Ti to the face's N": 1.84, "its I to the face's H": 2.51}, "its_most_stretched_bond": "Ti–I, by 12%", "bader_charge_of_the_bound_molecule_e": -0.38, "binding_energy_eV": {"r²SCAN+rVV10": -1.93, "rev-vdW-DF2": -1.7, "optB88-vdW": -1.91, "HSE06-D3(BJ)": -2.61, "ωB97M-V": -2.24, "spread": "0.91 eV (47%)"}, "vibrations": "calculated", "desorption": {"log10_prefactor_per_second_at_400_C": 18.1, "log10_rate_constant_per_second": {"r²SCAN+rVV10": [1.0, 7.2], "rev-vdW-DF2": [3.2, 8.6], "optB88-vdW": [4.9, 7.3], "HSE06-D3(BJ)": [-5.6, -0.3, 3.0], "ωB97M-V": [-2.0, 2.5]}}}, "fastest_reaction_by_r²SCAN+rVV10_at_400_C": {"equation": "N–H* + TiI₄ → N–TiI₃* + HI", "sort": "exchange of its I with the face's N–H", "lengths_at_its_top_Å": {"N–H, parting": 1.02, "Ti–I, parting": 3.55, "Ti–N, forming": 2.25}, "reaction_energy_with_the_by_product_in_the_gas_eV": {"r²SCAN+rVV10": -0.54, "rev-vdW-DF2": -0.38, "optB88-vdW": -0.5, "HSE06-D3(BJ)": -0.95, "spread": "0.57 eV (106%)"}, "desorption_barrier_of_the_by_product_eV": {"r²SCAN+rVV10": 1.02, "rev-vdW-DF2": 0.92, "optB88-vdW": 1.0, "HSE06-D3(BJ)": 1.16, "spread": "0.24 eV (24%)"}, "vibrations": "calculated", "log10_prefactor_per_second_at_400_C": 11.7, "notes_on_the_results": {"doubts": ["Bonds other than its own changed too, and the energies include that.", "At its path's end the HI has given its proton to another atom, so its desorption energy includes its forming again."]}}, "notes_on_the_results": {"doubts": ["One of the face's protons moved to, or well towards, another atom under the bound molecule. The binding includes that, and no barrier to it was searched for."]}}}, "inhibitor_on_the_clean_surfaces": {"TiN(100)": {"cell": "1.16 nm², 104 atoms before the gas, 3×3 k-points and 510 eV", "whole_molecule": {"held_by": "1 bond between its S and the face's Ti", "shortest_distances_Å": {"its S to the face's Ti": 2.68}, "bader_charge_of_the_bound_molecule_e": -0.04, "binding_energy_eV": {"r²SCAN+rVV10": -1.06, "rev-vdW-DF2": -0.93, "optB88-vdW": -1.07, "spread": "0.14 eV (13%)"}, "vibrations": "calculated", "desorption": {"log10_prefactor_per_second_at_400_C": 17.3, "log10_rate_constant_per_second": {"r²SCAN+rVV10": [10.3, 11.6], "rev-vdW-DF2": [9.6, 11.3, 12.4], "optB88-vdW": [8.2, 10.3, 11.5]}}}, "fastest_reaction_by_r²SCAN+rVV10_at_400_C": {"equation": "BuSH → SBu* + H*, by S–H scission, with the H going to the face's N", "doubts": ["Some of these results are doubtful; see the notes after them."], "sort": "scission of its S–H bond at the face's N", "lengths_at_its_top_Å": {"S–H, parting": 1.55, "H–N, forming": 1.45}, "bader_charge_of_the_gas's_atoms_at_its_end_e": -0.27, "vibrations": "calculated and estimated", "log10_prefactor_per_second_at_400_C": 13.5, "notes_on_the_results": {"doubts": ["By r²SCAN+rVV10 at 400 °C its H could return within a second, so its rate holds only if that H is carried off."]}}, "other_reactions": [{"equation": "BuSH → SBu* + H*, by S–H scission, on the face's metal atoms"}, {"equation": "BuSH → SH* + C₄H₉*", "notes_on_the_results": {"doubts": ["At 400 °C its product mostly falls back."]}}]}, "Si₃N₄": {"cell": "1.16 nm², 105 atoms before the gas, 1×1 k-points and 510 eV", "whole_molecule": {"held_by": "1 hydrogen bond between its H and the face's N and 1 hydrogen bond between its S and the face's H", "shortest_distances_Å": {"its H to the face's N": 2.03, "its S to the face's H": 2.5}, "bader_charge_of_the_bound_molecule_e": -0.04, "binding_energy_eV": {"r²SCAN+rVV10": -0.77, "rev-vdW-DF2": -0.71, "optB88-vdW": -0.87, "HSE06-D3(BJ)": -0.88, "ωB97M-V": -0.77, "spread": "0.17 eV (22%)"}, "vibrations": "calculated", "desorption": {"log10_prefactor_per_second_at_400_C": 17.1, "log10_rate_constant_per_second": {"r²SCAN+rVV10": [10.9, 12.3, 13.2], "rev-vdW-DF2": [11.5, 12.8, "at once"], "optB88-vdW": [9.9, 11.6, 12.6], "HSE06-D3(BJ)": [9.8, 11.5, 12.5], "ωB97M-V": [10.9, 12.3, 13.2], "spread": [1.7, null]}}}, "fastest_reaction_by_r²SCAN+rVV10_at_400_C": {"equation": "NH₂* + BuSH → SBu* + NH₃", "sort": "condensation of its S–H with the face's N–H group", "lengths_at_its_top_Å": {"S–H, parting": 2.42, "H–N, forming": 1.02, "Si–S, forming": 2.84}, "reaction_energy_with_the_by_product_in_the_gas_eV": {"r²SCAN+rVV10": -0.19, "rev-vdW-DF2": -0.22, "optB88-vdW": -0.29, "HSE06-D3(BJ)": -0.34, "ωB97M-V": -0.2, "spread": "0.15 eV (79%)"}, "the_same_with_the_product_settled_to_a_lower_form_which_the_rates_do_not_use_eV": {"r²SCAN+rVV10": -0.32, "rev-vdW-DF2": -0.33, "optB88-vdW": -0.42, "HSE06-D3(BJ)": -0.46, "ωB97M-V": -0.36, "spread": "0.14 eV (44%)"}, "desorption_barrier_of_the_by_product_eV": {"r²SCAN+rVV10": 0.54, "rev-vdW-DF2": 0.51, "optB88-vdW": 0.57, "HSE06-D3(BJ)": 0.56, "ωB97M-V": 0.55, "spread": "0.06 eV (11%)"}, "vibrations": "calculated", "log10_prefactor_per_second_at_400_C": 11.5}, "other_reactions": [{"equation": "BuSH → SBu* + H*, by S–H scission, opening one of the face's Si–N bonds", "notes_on_the_results": {"doubts": ["At 400 °C its product mostly falls back."]}}]}}, "inhibitor_layers": {"TiN(100)": {"form": "a layer of C₄H₉S from BuSH, held by S–Ti bonds (BuSH → C₄H₉S* + ½ H₂)", "doubts": ["Some of these results are doubtful; see the notes after them."], "molecules_in_the_cell": 10, "molecules_per_nm2": 5.6, "height_Å": 7.6, "bonds_to_the_face": {"S–Ti": {"mean_Å": 2.59}}, "share_of_the_face_hidden_from_above": 1.0, "widest_opening_from_above_Å": 0.1, "widest_opening_with_one_missing_Å": 0.3, "energy_of_adding_the_first_eV": {"r²SCAN+rVV10": -1.57, "rev-vdW-DF2": -1.33, "optB88-vdW": -1.49, "spread": "0.24 eV (15%)"}, "loss_by_heat": {"equation": "C₄H₉S* → C₄H₉* + S*", "doubts": ["Like thiolates on this face pass their alkyl to a neighbour's S, over far lower tops. No such path was calculated here, so the layer may go sooner than this.", "Some of these results are doubtful; see the notes after them."], "reaction_energy_eV": {"r²SCAN+rVV10": 2.25, "rev-vdW-DF2": 2.47, "optB88-vdW": 2.38, "spread": "0.22 eV (10%)"}, "vibrations": "calculated and estimated", "notes_on_the_results": {"doubts": ["By r²SCAN+rVV10 at 400 °C its product mostly falls back, so its rate of crossing is an upper limit on its decomposing by this path.", "A stretch of its way has no located saddle, and a higher one may lie there.", "In C₄H₉S* → C₄H₉* + S* nothing was followed to the gas. Its products lie where the path ended, which may be far above their lowest places. So the molecule may decompose nearly as fast as it crosses that top.", "The layer is crowded, in that its weakest molecule gains up to 0.6 eV less than a lone one in r²SCAN+rVV10. Any one molecule's loss can relieve that, so a fast loss may only thin the layer."]}}, "notes_on_the_results": {"doubts": ["The program warned of the cell with 8 molecules (density in vacuum).", "The program warned of the cell with 10 molecules (density in vacuum).", "The program warned of the cell with 11 molecules (density in vacuum)."]}}, "Si₃N₄": {"height_Å": 4.0, "bonds_to_the_face": {"S–Si": {"for_each_molecule": 1.0, "mean_Å": 2.16}}, "share_of_the_face_hidden_from_above": 0.75, "widest_opening_with_one_missing_Å": 5.9, "face's_protons_left_in_the_cell": {"N–H": 9}, "energy_of_adding_the_first_eV": {"r²SCAN+rVV10": -0.42, "rev-vdW-DF2": -0.42, "optB88-vdW": -0.54, "HSE06-D3(BJ)": -0.61, "ωB97M-V": -0.45, "spread": "0.19 eV (45%)"}, "notes_on_the_results": {"doubts": ["By r²SCAN+rVV10 this form wouldn't be taken up in 100 s at 100 Pa and then stay for a second, between 100 and 300 °C, so the layer may not form."]}}}, "precursor_on_a_full_layer": {"TiN(100)": {"cell": "1.78 nm², with 300 atoms in the slab and its layer, 2×2 k-points and a cutoff of 510 eV", "whole_molecule": {"held_by": "no bond or hydrogen bond, going by distances", "shortest_distances_Å": {"its I to an inhibitor's H": 3.18}, "height_of_its_Ti_above_the_undisturbed_layer's_highest_heavy_atom_Å": 4.0, "bader_charge_of_the_bound_molecule_e": -0.16, "binding_energy_eV": {"r²SCAN+rVV10": -0.46, "rev-vdW-DF2": -0.4, "optB88-vdW": -0.58, "spread": "0.18 eV (39%)"}, "vibrations": "estimated", "desorption": {"log10_rate_constant_per_second": {"r²SCAN+rVV10": ["at once", "at once", "at once"], "rev-vdW-DF2": ["at once", "at once", "at once"], "optB88-vdW": ["at once", "at once", "at once"]}}}, "notes_on_the_results": {"doubts": ["The search met a form of the layer that lies 0.61 eV below the one that it was given, and its energies count from that."]}}, "Si₃N₄": "It wasn't calculated, since this layer isn't shown to stay at any of these temperatures, by any of the methods."}, "precursor_on_a_layer_with_one_molecule_missing": {"TiN(100)": {"cell": "1.78 nm², with 286 atoms in the slab and its layer, 2×2 k-points and a cutoff of 510 eV", "whole_molecule": {"held_by": "no bond or hydrogen bond, going by distances", "shortest_distances_Å": {"its I to an inhibitor's H": 3.13}, "height_of_its_Ti_above_the_undisturbed_layer's_highest_heavy_atom_Å": 2.9, "bader_charge_of_the_bound_molecule_e": -0.17, "binding_energy_eV": {"r²SCAN+rVV10": -0.6, "rev-vdW-DF2": -0.5, "optB88-vdW": -0.73, "spread": "0.23 eV (38%)"}, "vibrations": "estimated", "desorption": {"log10_rate_constant_per_second": {"r²SCAN+rVV10": [13.0, "at once", "at once"], "rev-vdW-DF2": ["at once", "at once", "at once"], "optB88-vdW": [11.7, 13.0, "at once"]}}}, "fastest_reaction_by_r²SCAN+rVV10_at_400_C": {"equation": "TiI₄ → TiI₃* + I*", "doubts": ["Some of these results are doubtful; see the notes after them."], "sort": "scission of its Ti–I bond", "lengths_at_its_top_Å": {"Ti–I, parting": 3.73}, "vibrations": "from the clean face and estimated", "log10_prefactor_per_second_at_400_C": 12.3, "notes_on_the_results": {"doubts": ["By r²SCAN+rVV10 at 400 °C its product mostly falls back, so its rate rests on the assumed further step, and would be higher if that is quicker.", "The search met a form of the layer that lies 0.19 eV below the one that it was given, and its energies count from that.", "The search moved inhibitors by up to 2.1 Å across the face, and the energies include that. No barrier to those moves was calculated, so the layer may block more than this shows."]}}, "notes_on_the_results": {"doubts": ["The search met a form of the layer that lies 0.19 eV below the one that it was given, and its energies count from that."]}}, "Si₃N₄": "It wasn't calculated, since this layer isn't shown to stay at any of these temperatures, by any of the methods."}, "comparison": {"about": "These are calculated steps on ideal slabs, and no forecast of whether or where a film grows, even where the methods agree. A rule that we built on such steps called 22 of 50 published cases of selective deposition rightly (44%), where always saying “no selectivity” gets 25. What follows comes from the same states as the rates above. The precursor's uptake is how often an empty site gains it for at least a second. Where the bound molecule stays that long, every collision is assumed to count, less any that a calculated saddle before that state turns back. Otherwise it's the collisions times the chance of its likeliest reaction that leaves its central atom there. It has a range where a product can fall back or carry that atom off, or where the whole molecule, if it ignored its neighbours, would fill most sites but leaves within a second, as the further step that uses that state up takes a second or no time. Where r²SCAN+rVV10 has a by-product leave within that second, its calculated exit is the further step, and gives no range. By our own criterion the inhibitor stays where a lone molecule takes the layer's form within 100 s at 100 Pa, and then can't return to the gas within a second. A form that loses an H to a metal, or an acidic one to a bare metallic nitride's N or a metal's adsorbed O (whose hop to the metal is assumed), stays instead unless it's over 0.2 eV uphill in free energy, with that H adsorbed or gone as H₂ at 0.1 Pa, and always where we lack the H's energy. The layer is then taken to be complete, unless heat removes one of its molecules, or takes one over the top of a scission on a metal (other than a β hydrogen's), within a second, which may only thin it, and the precursor then has no rate. Nor has it where a form that wouldn't last crosses such a top, or loses one of two fragments other than H, sooner than it returns to the gas. Otherwise, where no form stays the surface is taken to be clean, though a few molecules may still break there, and where only another form does, whose layer wasn't calculated, the precursor has no rate. A layer is full by our own cut-off on what a further molecule gains, and a missing molecule's site is as it was before the inhibitor came. Further bonds, cross-links and reactions of a molecule's leftover ligands are left out, and only a few sorts of loss were searched. A form that has given off a by-product is assumed not to return, though on a hydroxylated oxide it might, by taking a neighbouring OH's proton.", "the_inhibitor's_fate": {"TiN(100)": {"note": "These leave out a possible way of decomposing, which wasn't searched.", "r²SCAN+rVV10": ["stays", "stays", "stays unless it decomposes"], "rev-vdW-DF2": ["stays", "stays", "stays unless it decomposes"], "optB88-vdW": ["stays", "stays", "stays unless it decomposes"]}, "Si₃N₄": {"r²SCAN+rVV10": ["reacts too slowly to stay", "reacts too slowly to stay", "reacts too slowly to stay"], "rev-vdW-DF2": ["reacts too slowly to stay", "reacts too slowly to stay", "reacts too slowly to stay"], "optB88-vdW": ["reacts too slowly to stay", "reacts too slowly to stay", "reacts too slowly to stay"], "HSE06-D3(BJ)": ["reacts too slowly to stay", "reacts too slowly to stay", "reacts too slowly to stay"], "ωB97M-V": ["reacts too slowly to stay", "reacts too slowly to stay", "reacts too slowly to stay"]}}, "log10_of_the_precursor's_uptake_on_TiN(100)_over_that_on_Si₃N₄": {"without the inhibitor": {"rev-vdW-DF2": ["0.0 to 1.5", 2.6, 3.3]}}, "at_400_C": {"the inhibitor": "By r²SCAN+rVV10, on TiN(100) the inhibitor stays, and on Si₃N₄ it reacts too slowly to stay. On TiN(100) the layer's form lasts only if the H that it loses is carried off. On TiN(100) the layer may decompose far sooner than calculated, by a scission that wasn't searched. On TiN(100) no rate is given for the layer's loss by NH₃. On Si₃N₄ the inhibitor would react in about 10^3.8 s, so a longer dose or a slightly lower barrier would leave some of it. The film's own surface is like TiN(100), so in this model further doses of the inhibitor would fare on the film as they do there.", "without the inhibitor": "By r²SCAN+rVV10, on TiN(100) the precursor binds by 4.5 eV and stays, and is assumed to be taken up at every collision, which is an upper limit, as any barrier on its way in is left out. On Si₃N₄ the precursor is taken up by reacting (N–H* + TiI₄ → N–TiI₃* + HI), at about 10^3 s⁻¹. Its calculated uptake is at least tenfold faster on TiN(100) by all 3 methods. It's over 1 s⁻¹ on both by all 3 methods."}}, "run_times": {"about": "Measured hours of all the calculations that this pair draws on, most of which other records share. A card is a GPU.", "programs": ["dft", "dft", "PET-MAD-S 1.6.0", "simple-dftd3 1.7"], "r²SCAN+rVV10": {"core_hours": 1791.59}, "rev-vdW-DF2": {"core_hours": 178.79}, "optB88-vdW": {"core_hours": 209.46}, "HSE06-D3(BJ)": {"core_hours": 6.83, "card_hours": 0.07}, "ωB97M-V": {"core_hours": 6.7, "card_hours": 0.13}, "searches, and other runs": {"core_hours": 922.34, "card_hours": 0.22}}}